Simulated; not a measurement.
{"formula": "C6H8AgN3O2", "space_group": "P2_1", "property": "orbital make-up of the electronic states", "method": {"name": "r²SCAN+rVV10, with Löwdin's projections of the states", "program": "our DFT code", "known_error": "In our tests on 61 crystals, our DFT code and VASP agreed within 0.05 eV on a centre and 1 point on a share nine times in ten, but another choice of orbitals often changes a share by 10 to 60% of itself, and typically moves a centre by 0.1 eV, or by 0.3 for an early metal's d and 0.7 for a metal's p."}, "notes": ["Our DFT code projects the states on free atoms' orbitals, made orthogonal by Löwdin's method, and our own script averages over energy, so counts and shares are approximate.", "A shell's centre is the mean energy of the middle 80% of its filled states, over all its element's atoms, and its marks are the means around their 10% and 90% points. Its count includes its share of the bonds, so a formally empty shell has one too.", "Energies are from the valence-band top, and states are counted down to −12 eV. A shell may have gaps between its marks, so its centre is a mean and needn't be a level. Weight in a distant band can pull a mark far out, and the centre too.", "The shares of the highest filled and the lowest empty state are means over any states that are degenerate with them. Those within 0.3 eV can differ, since a flatter band nearby can outweigh that state.", "The rest of the states lies in shells that aren't named, such as most elements' outer s, or in no orbital, as between the atoms. Most metals' empty p shells aren't projected on, so their neighbours' counts and shares take in part of that weight.", "The remaining notes are on the crystal's structure and ground state.", "r²SCAN+rVV10 puts Cu's and Ag's filled d levels too high, so such a compound's gap is typically 0.6 to 1.1 eV too narrow, and can close."], "caution": "Some of these results are doubtful; see the notes after them.", "structure": {"cell": {"a": 5.697, "b": 7.334, "c": 9.015, "beta": 104.24}, "sites": [["Ag", "2a", -0.009, 0.0005, 0.2884], ["C", "2a", 0.1663, 0.4404, 0.4079], ["C", "2a", 0.4421, 0.3498, 0.6074], ["C", "2a", 0.4075, 0.9657, 0.119], ["C", "2a", 0.4376, 0.906, 0.9613], ["C", "2a", 0.4614, 0.8011, 0.2286], ["C", "2a", 0.5347, 0.3298, 0.4814], ["O", "2a", 0.2519, 0.8697, 0.8593], ["O", "2a", 0.346, 0.395, 0.0518], ["N", "2a", 0.1635, 0.0396, 0.108], ["N", "2a", 0.211, 0.4205, 0.5586], ["N", "2a", 0.3583, 0.387, 0.3577], ["H", "2a", -0.0015, 0.4862, 0.3331], ["H", "2a", 0.0474, 0.9768, 0.0178], ["H", "2a", 0.1661, 0.1741, 0.0793], ["H", "2a", 0.3672, 0.387, 0.2433], ["H", "2a", 0.2967, 0.7196, 0.213], ["H", "2a", 0.2957, 0.7761, 0.5318], ["H", "2a", 0.4032, 0.215, 0.805], ["H", "2a", 0.4606, 0.5737, 0.839]], "relaxed_in": "r²SCAN+rVV10", "starting_structure": "a measured one from the Crystallography Open Database"}, "values": {"filled_shells": {"Ag 4d": {"electrons_per_atom": 9.8, "centre_eV": -2.09, "lower_mark_eV": -3.8, "upper_mark_eV": -1.0}, "C 2p": {"electrons_per_atom": 2.6, "centre_eV": -5.39, "lower_mark_eV": -9.7, "upper_mark_eV": -0.9}, "O 2p": {"electrons_per_atom": 4.8, "centre_eV": -2.9, "lower_mark_eV": -6.8, "upper_mark_eV": -0.6}, "N 2p": {"electrons_per_atom": 3.8, "centre_eV": -5.42, "lower_mark_eV": -9.9, "upper_mark_eV": -1.6}, "H 1s": {"electrons_per_atom": 0.6, "centre_eV": -6.43, "lower_mark_eV": -10.3, "upper_mark_eV": -3.3}}, "shares_within_0.3_eV_of_the_valence_band_top_percent": {"Ag 4d": 31, "C 2p": 25, "N 2p": 16, "O 2p": 13, "H 1s": 1, "the rest": 15}, "shares_within_0.3_eV_of_the_conduction_band_bottom_percent": {"C 2p": 41, "N 2p": 27, "H 1s": 6, "O 2p": 3, "Ag 4d": 1, "the rest": 22}, "shares_of_the_highest_filled_state_percent": {"Ag 4d": 27, "O 2p": 21, "C 2p": 18, "N 2p": 17, "H 1s": 1, "the rest": 15}, "shares_of_the_lowest_empty_state_percent": {"C 2p": 38, "N 2p": 24, "H 1s": 9, "Ag 4d": 2, "O 2p": 2, "the rest": 26}}, "ground_state": {"method": "r²SCAN+rVV10", "program": "our DFT code", "energy_above_hull_meV_per_atom": 181, "magnetic_order": "none"}, "notes_on_the_results": {"notes": ["What a shell has below the lowest energy that is counted, as in the 2s bands of N, O and F, is left out, so its count can be short. That limit may run through a band here, so the marks and centres of H 1s may depend on it.", "The remaining notes are on the crystal's structure and ground state.", "Its volume ends 5% smaller than in the measured structure from which it began. The calculation leaves out thermal and zero-point expansion."]}, "run_times": {"this_property": ["Our DFT code, r²SCAN+rVV10 single point with density of states (40 atoms, 60 k-points, 560-point k-mesh for the density of states): 1.9 min on 16 vCPUs (AMD EPYC)."]}}